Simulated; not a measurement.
{"material": "amorphous SiO₂/largely crystalline HfO₂ with an oxide layer of 75% V and 25% Lu", "family": "dipole layers between amorphous silica and largely crystalline hafnia", "design": {"dopant": "Lu", "codopant": "V", "share": 75}, "added_cations_1e14_per_cm2": {"Lu": 1.81, "V": 5.44}, "method": "Learned potentials made this structure. NEP89 quenched the two films, and PET-MAD relaxed them, and then, with every mass set to 25 u, melted the middle of the stack at 5000 K, held it at 3200 K for 4.5 ps, cooled it to 1400 K in 9 ps and then to 100 K, and relaxed it. r²SCAN at 500 eV (PAW, Γ point, dipole correction) then relaxed it for up to 12 steps, towards 0.12 eV/Å. Atoms tagged 0 stayed where the potentials put them, and those tagged 2 moved as one body. The undoped stacks' and crystalline oxides' values were calculated beforehand in the DFT code, with the same PAW files. A threshold shift is the vacuum step of a blank, which is the same stack with a layer of HfO₂, less this stack's.", "check_against_measurements": "This method missed its check: for six elements, differences between mean shifts were 0.32 V off, where 0.25 was allowed and predicting no change gives 0.44. That supports a large change's direction, and not its size. The other quantities are unchecked. No measured shift was compared for Lu. No measured shift was compared for V.", "limits": "There is no silicon channel, gate metal or fixed charge, and the layer was put at the interface by hand. The potentials have no explicit long-range electrostatics. PET-MAD's energies favour large dipoles more than r²SCAN's do, so it probably exaggerates differences between layers. The slab's free faces can set its gap. The melt's height is fixed by an assumed volume for each oxide, which the added thickness mostly repeats.", "note": "This is one small glass. Its step scatters from glass to glass by 0.6 to 1.2 V, depending on the layer, so only the mean of many is a prediction. A state's shares are as the DFT code divides it among the atoms, and another division would give other shares.", "zero_of_the_shifts": "The blank only adds HfO₂ to HfO₂, which should shift nothing, yet its vacuum step lies 0.26 ± 0.05 V from that of the stack with no layer, for an unknown cause. So the zero of these shifts is unsure by about that much, and those from the blank were mostly more negative than the measured ones. This layer's mean shift is negative from the blank and positive from the stack with no layer, so the calculation doesn't show which way it moves a threshold.", "threshold_shift_of_all_cells_V": {"mean": -0.112, "standard_error": 0.066, "cells": 127, "mean_from_the_stack_with_no_layer": 0.15}, "r2SCAN": {"vacuum_step_hafnia_less_silica_eV": -1.877, "slab_gap_eV": 1.485, "highest_filled_state_shares": {"Si": 0.02, "O": 0.9, "Hf": 0.02, "V": 0.01, "Lu": 0.05}, "lowest_empty_state_shares": {"Si": 0.02, "O": 0.22, "Hf": 0.0, "V": 0.76, "Lu": 0.0}, "threshold_shift_V": -0.035, "largest_force_left_eV_per_angstrom": 0.11, "dopants": {"Lu": {"effective_coordination_number": 4.52, "oxygen_bond_angstrom": 2.146, "share_of_its_oxygens_on_Si": 0.7, "share_of_its_oxygens_on_Hf": 0.1}, "V": {"effective_coordination_number": 3.51, "oxygen_bond_angstrom": 1.707, "share_of_its_oxygens_on_Si": 0.27, "share_of_its_oxygens_on_Hf": 0.5}}, "Si_O_Si_bridges": 41, "oxygens_on_one_Si": 14, "O_O_bonds": 0}, "structure_from_the_learned_potentials": {"cell_angstrom": [10.5, 10.5, 30.0], "elements": "Si Si O O O O Si Si O Si Si Si O O Si O O O O O Si Si Si O Si Si O O Si Si O Si O O O O O Si Si O O O O O O O O O O O Si O Si O O O Si O O O Si O O O O O O O O Si Si O O O O O O O O Hf Hf O Hf Hf O O Hf O O Hf Hf O O O Hf O O O O O O O Hf O O Hf Hf Hf Hf O O Hf Hf O O O Hf Hf O O O O O O Hf O O Hf Hf O O O O Hf O O Hf O O O Hf O Hf O O O O V O Lu O V O V O V O O O O O O O O O O V O Lu V", "tags": "01010001011101111101010101100000111011110001101110110101101000011001101012222211222222211221121212121111111222211221222111212212121221111122111111111111111111111111111111", "positions_angstrom": [[0.085, 1.847, 6.452], [1.157, 8.335, 9.534], [5.733, 1.923, 9.115], [4.912, 1.667, 13.98], [9.48, 2.924, 5.821], [9.494, 8.159, 6.392], [8.336, 3.964, 6.448], [0.966, 0.318, 11.496], [6.788, 7.422, 6.163], [2.252, 3.046, 10.954], [6.96, 2.083, 10.128], [5.218, 3.243, 14.143], [6.843, 3.628, 5.874], [4.017, 7.421, 12.161], [5.347, 7.524, 11.234], [2.63, 3.024, 12.492], [8.336, 7.835, 11.13], [8.691, 2.406, 13.219], [8.656, 5.58, 6.344], [4.549, 9.44, 13.885], [0.212, 9.227, 6.744], [10.282, 4.514, 11.0], [4.4, 2.756, 8.72], [9.121, 5.45, 10.326], [8.275, 7.118, 6.824], [8.936, 7.034, 9.906], [1.379, 9.414, 10.725], [4.267, 8.167, 5.381], [3.259, 9.254, 6.131], [3.869, 7.798, 8.5], [1.657, 8.867, 6.02], [5.261, 3.991, 6.134], [5.458, 3.971, 12.74], [6.098, 6.092, 11.255], [7.379, 7.842, 15.002], [4.216, 2.88, 5.509], [6.179, 8.724, 12.037], [8.994, 3.989, 13.548], [3.762, 8.038, 13.624], [3.574, 3.228, 10.003], [1.594, 2.156, 5.903], [10.28, 0.24, 6.256], [2.362, 7.375, 8.927], [4.881, 7.961, 9.765], [8.145, 0.708, 19.063], [8.092, 7.309, 8.444], [8.242, 1.554, 9.311], [9.186, 4.213, 15.117], [6.937, 3.632, 10.651], [3.715, 9.208, 7.702], [6.603, 4.669, 11.846], [9.797, 0.39, 11.76], [5.203, 6.975, 6.06], [2.194, 8.143, 13.843], [8.313, 3.641, 8.029], [7.799, 4.927, 12.914], [8.46, 0.992, 12.468], [0.012, 2.103, 8.054], [0.04, 7.269, 9.875], [4.516, 6.73, 7.5], [3.172, 1.799, 6.18], [5.078, 5.465, 5.435], [3.427, 1.845, 7.791], [1.349, 4.399, 10.582], [9.73, 3.118, 10.409], [3.462, 0.288, 5.624], [4.916, 3.97, 7.747], [1.646, 0.295, 12.932], [7.07, 1.177, 11.516], [9.313, 2.744, 8.922], [1.068, 7.553, 14.851], [0.502, 9.185, 8.362], [3.443, 0.782, 19.04], [4.229, 4.271, 22.806], [1.752, 2.515, 24.564], [4.561, 6.02, 24.618], [9.811, 2.513, 24.618], [1.753, 6.018, 24.565], [1.466, 2.997, 15.432], [8.122, 7.569, 16.722], [3.118, 9.517, 23.091], [7.001, 9.519, 24.562], [5.706, 7.766, 24.192], [0.455, 4.262, 24.194], [4.229, 0.768, 22.807], [1.701, 7.768, 22.605], [0.454, 7.764, 24.192], [10.481, 7.874, 19.046], [2.801, 0.826, 16.237], [0.457, 0.763, 24.194], [8.369, 9.516, 23.091], [7.737, 10.358, 13.393], [5.254, 7.072, 19.247], [9.481, 0.765, 22.806], [3.853, 2.915, 19.347], [6.952, 7.764, 22.605], [3.8, 4.036, 14.677], [1.752, 9.516, 24.564], [8.124, 9.433, 20.978], [7.003, 6.019, 24.565], [5.557, 2.348, 20.429], [4.884, 2.417, 17.539], [6.838, 4.146, 20.458], [2.06, 2.653, 18.028], [5.609, 9.612, 20.439], [9.22, 4.678, 17.054], [1.059, 4.246, 20.453], [3.118, 6.02, 23.091], [5.704, 0.766, 24.193], [4.56, 9.516, 24.618], [6.999, 2.516, 24.563], [6.675, 7.897, 20.413], [9.339, 9.405, 19.287], [9.812, 6.014, 24.616], [1.701, 4.267, 22.608], [7.708, 8.18, 18.714], [8.368, 2.514, 23.092], [8.369, 6.014, 23.091], [4.558, 2.52, 24.619], [4.188, 5.382, 16.956], [2.761, 2.489, 20.972], [7.365, 5.659, 17.033], [9.479, 4.262, 22.807], [8.137, 2.635, 20.931], [3.119, 2.519, 23.091], [6.951, 0.766, 22.607], [0.28, 9.728, 20.726], [5.704, 4.268, 24.194], [9.281, 2.386, 19.165], [6.949, 4.268, 22.608], [7.548, 5.972, 20.823], [1.701, 0.769, 22.606], [9.48, 7.765, 22.804], [5.983, 4.219, 17.231], [1.783, 6.079, 15.325], [3.391, 6.345, 21.01], [6.706, 0.662, 20.552], [9.975, 2.565, 17.213], [4.23, 7.768, 22.804], [9.811, 9.514, 24.618], [1.771, 0.594, 20.462], [0.303, 2.188, 20.395], [1.365, 7.859, 20.457], [2.774, 9.448, 20.987], [10.16, 7.672, 14.156], [6.215, 3.618, 15.355], [2.63, 7.353, 18.812], [1.147, 2.082, 16.734], [5.152, 10.113, 17.136], [2.661, 1.655, 14.016], [0.655, 6.052, 20.939], [0.363, 9.844, 16.774], [5.209, 4.547, 19.22], [3.751, 6.259, 19.384], [0.377, 0.562, 15.653], [5.655, 10.322, 12.74], [4.643, 0.259, 11.623], [1.482, 1.611, 10.624], [1.254, 8.476, 16.214], [10.253, 4.466, 12.627], [10.07, 4.348, 19.024], [9.235, 9.378, 17.008], [9.772, 6.485, 16.722], [4.28, 6.846, 14.684], [7.599, 3.599, 18.463], [2.687, 4.626, 19.333], [4.104, 0.776, 17.388], [0.647, 0.151, 18.32], [8.36, 8.268, 13.202], [3.434, 5.548, 15.432]]}, "structure_after_r2SCAN": {"cell_angstrom": [10.5, 10.5, 30.0], "elements": "Si Si O O O O Si Si O Si Si Si O O Si O O O O O Si Si Si O Si Si O O Si Si O Si O O O O O Si Si O O O O O O O O O O O Si O Si O O O Si O O O Si O O O O O O O O Si Si O O O O O O O O Hf Hf O Hf Hf O O Hf O O Hf Hf O O O Hf O O O O O O O Hf O O Hf Hf Hf Hf O O Hf Hf O O O Hf Hf O O O O O O Hf O O Hf Hf O O O O Hf O O Hf O O O Hf O Hf O O O O V O Lu O V O V O V O O O O O O O O O O V O Lu V", "tags": "01010001011101111101010101100000111011110001101110110101101000011001101012222211222222211221121212121111111222211221222111212212121221111122111111111111111111111111111111", "positions_angstrom": [[0.085, 1.847, 6.452], [1.159, 8.336, 9.529], [5.733, 1.923, 9.115], [4.873, 1.531, 13.857], [9.48, 2.924, 5.821], [9.494, 8.159, 6.392], [8.336, 3.964, 6.448], [0.902, 0.308, 11.436], [6.788, 7.422, 6.163], [2.238, 3.025, 10.927], [6.952, 2.063, 10.124], [5.143, 3.111, 14.087], [6.843, 3.628, 5.874], [3.926, 7.392, 12.136], [5.281, 7.493, 11.238], [2.617, 2.963, 12.464], [8.236, 7.775, 11.1], [8.66, 2.35, 13.124], [8.656, 5.58, 6.344], [4.452, 9.378, 13.863], [0.212, 9.227, 6.744], [10.284, 4.508, 10.983], [4.4, 2.756, 8.72], [9.145, 5.443, 10.288], [8.275, 7.118, 6.824], [8.923, 7.024, 9.891], [1.414, 9.424, 10.703], [4.267, 8.167, 5.381], [3.259, 9.254, 6.131], [3.869, 7.798, 8.5], [1.657, 8.867, 6.02], [5.261, 3.991, 6.134], [5.406, 3.916, 12.738], [6.008, 6.051, 11.275], [7.164, 7.676, 14.906], [4.216, 2.88, 5.509], [6.102, 8.686, 12.054], [8.945, 3.924, 13.475], [3.661, 7.982, 13.606], [3.575, 3.219, 10.007], [1.594, 2.156, 5.903], [10.28, 0.24, 6.256], [2.362, 7.375, 8.927], [4.868, 7.961, 9.769], [7.786, 0.47, 18.962], [8.092, 7.309, 8.444], [8.245, 1.554, 9.319], [9.074, 4.096, 15.05], [6.924, 3.607, 10.658], [3.715, 9.208, 7.702], [6.54, 4.632, 11.84], [9.732, 0.354, 11.643], [5.203, 6.975, 6.06], [2.1, 8.127, 13.867], [8.313, 3.641, 8.029], [7.748, 4.885, 12.888], [8.414, 0.918, 12.412], [0.012, 2.103, 8.054], [0.017, 7.317, 9.923], [4.516, 6.73, 7.5], [3.172, 1.799, 6.18], [5.078, 5.465, 5.435], [3.427, 1.845, 7.791], [1.356, 4.398, 10.59], [9.74, 3.108, 10.406], [3.462, 0.288, 5.624], [4.916, 3.97, 7.747], [1.498, 0.274, 12.912], [7.005, 1.116, 11.488], [9.313, 2.744, 8.922], [0.94, 7.452, 14.777], [0.502, 9.185, 8.362], [3.042, 0.561, 18.939], [3.8, 4.029, 22.719], [1.323, 2.274, 24.477], [4.132, 5.779, 24.53], [9.382, 2.272, 24.531], [1.324, 5.776, 24.477], [1.182, 2.809, 15.254], [7.785, 7.353, 16.662], [2.69, 9.276, 23.004], [6.572, 9.278, 24.475], [5.277, 7.525, 24.105], [0.026, 4.021, 24.106], [3.8, 0.527, 22.72], [1.272, 7.527, 22.518], [0.025, 7.523, 24.105], [10.113, 7.647, 18.954], [2.456, 0.631, 16.107], [0.028, 0.522, 24.106], [7.94, 9.275, 23.003], [7.714, 10.302, 13.368], [4.86, 6.823, 19.189], [9.052, 0.524, 22.719], [3.47, 2.682, 19.259], [6.522, 7.522, 22.518], [3.698, 3.843, 14.656], [1.323, 9.274, 24.477], [7.727, 9.202, 20.9], [6.574, 5.778, 24.478], [5.174, 2.104, 20.339], [4.531, 2.194, 17.445], [6.454, 3.903, 20.378], [1.75, 2.472, 17.849], [5.233, 9.388, 20.326], [8.911, 4.508, 16.972], [0.667, 4.014, 20.366], [2.689, 5.778, 23.004], [5.275, 0.525, 24.106], [4.132, 9.275, 24.53], [6.57, 2.274, 24.475], [6.282, 7.665, 20.321], [8.964, 9.17, 19.222], [9.383, 5.773, 24.528], [1.272, 4.026, 22.52], [7.335, 7.949, 18.643], [7.939, 2.272, 23.005], [7.94, 5.773, 23.003], [4.13, 2.279, 24.532], [3.915, 5.252, 16.895], [2.359, 2.25, 20.873], [7.045, 5.446, 16.966], [9.05, 4.021, 22.72], [7.76, 2.392, 20.839], [2.69, 2.278, 23.003], [6.522, 0.525, 22.519], [-0.115, 9.474, 20.668], [5.275, 4.027, 24.107], [8.91, 2.152, 19.036], [6.52, 4.027, 22.521], [7.157, 5.733, 20.75], [1.272, 0.528, 22.519], [9.051, 7.524, 22.716], [5.668, 3.991, 17.181], [1.635, 5.945, 15.184], [2.938, 6.135, 20.915], [6.331, 0.428, 20.451], [9.666, 2.368, 17.096], [3.801, 7.527, 22.717], [9.382, 9.273, 24.53], [1.364, 0.346, 20.375], [-0.091, 1.956, 20.289], [0.982, 7.6, 20.372], [2.378, 9.208, 20.89], [10.048, 7.531, 14.059], [6.11, 3.397, 15.342], [2.246, 7.118, 18.695], [0.822, 1.906, 16.559], [4.754, 9.888, 17.06], [2.597, 1.571, 13.965], [0.233, 5.808, 20.85], [0.036, 9.632, 16.74], [4.829, 4.31, 19.15], [3.346, 6.028, 19.29], [0.01, 0.348, 15.618], [5.543, 10.306, 12.708], [4.552, 0.175, 11.555], [1.46, 1.6, 10.591], [0.996, 8.297, 16.2], [10.218, 4.449, 12.609], [9.698, 4.115, 18.935], [8.911, 9.15, 16.942], [9.448, 6.308, 16.674], [4.128, 6.706, 14.622], [7.223, 3.354, 18.4], [2.302, 4.393, 19.25], [3.725, 0.566, 17.303], [0.291, -0.063, 18.284], [8.225, 8.181, 13.172], [3.274, 5.401, 15.33]]}, "run_times": ["melt and quench of 2 cells with the learned potential PET-MAD, 64 runs (170 atoms): 2,165 to 5,495 s each on 4 vCPUs (AMD EPYC, Intel Xeon).", "r²SCAN relaxation, 128 runs (170 atoms): 115 to 897 s each on 16 vCPUs (AMD EPYC, Intel Xeon).", "HSE06 single point, 4 runs (170 atoms): 672 to 1,406 s each on 16 vCPUs (AMD EPYC, Intel Xeon)."]}